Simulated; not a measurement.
{"material": "amorphous La₄₉Ti₂₃Zr₁₆Sc₁₂ oxide", "nominal_atomic_percent": {"La": 18.18, "O": 62.89, "Sc": 4.45, "Ti": 8.53, "Zr": 5.94}, "how_its_cells_were_made": "The learned potential PET-MAD-S 1.6 cooled 6 melts of about 100 atoms (starting temperature 3500 to 4000 K) at 77 to 88 K/ps, with its pressure corrected to DFT's, to 45% of their starting temperature, and then to 300 K in a few ps. VASP, in r²SCAN+rVV10 without spin, then relaxed each glass's atoms and volume at 0 K. Springs kept the hot anions from pairing. So fast a quench leaves more disorder than a real glass has, and the composition may really crystallise or unmix.", "cell": "Number 6 of 6. One cell's values scatter about the glass's.", "atoms_in_the_cell": {"La": 17, "O": 61, "Sc": 5, "Ti": 8, "Zr": 6}, "structure": {"method": "A learned potential's quench, last relaxed in r²SCAN+rVV10 by our DFT code.", "cubic_cell_side_angstrom": 11.116, "positions_angstrom": {"La": [[2.73, 2.19, 3.4], [1.18, 4.09, 8.57], [8.35, 3.43, 6.6], [6.29, 1.76, 9.08], [0.62, 9.43, 8.82], [0.87, 5.01, 4.97], [4.76, 9.59, 9.73], [0.8, 8.94, 1.22], [6.37, 5.22, 9.22], [3.02, 7.55, 6.82], [9.88, 1.42, 9.39], [1.38, 4.53, 1.04], [3.58, 6.98, 3.11], [2.86, 0.61, 6.95], [4.19, 3.83, 6.3], [9.27, 3.18, 2.86], [8.78, 10.07, 6.65]], "O": [[6.52, 10.97, 7.54], [9.28, 1.27, 6.79], [4.19, 9.66, 7.34], [7.96, 5.99, 10.7], [10.43, 10.59, 5.07], [6.27, 10.57, 4.69], [5.75, 3.48, 10.56], [10.24, 3.15, 5.01], [6.04, 3.54, 7.53], [0.63, 1.32, 7.62], [1.53, 9.51, 6.6], [0.56, 2.72, 2.43], [7.14, 3.22, 4.6], [10.5, 6.01, 1.82], [1.77, 2.86, 5.65], [0.94, 2.33, 10.48], [5.0, 8.24, 5.08], [8.94, 10.18, 1.46], [2.51, 7.93, 9.24], [3.3, 2.45, 8.55], [9.9, 6.31, 4.97], [5.11, 5.57, 4.93], [8.19, 5.17, 2.76], [8.31, 2.98, 8.9], [4.88, 3.29, 3.18], [4.51, 1.63, 5.41], [4.71, 0.68, 2.54], [2.62, 10.91, 9.3], [8.46, 7.69, 1.37], [10.45, 5.02, 7.27], [9.58, 1.9, 0.81], [8.59, 0.8, 3.39], [2.28, 6.88, 1.03], [1.9, 7.47, 4.79], [7.11, 6.95, 4.18], [6.91, 8.8, 10.48], [5.74, 8.72, 2.3], [0.16, 10.85, 2.62], [10.83, 5.15, 10.38], [5.46, 5.93, 1.94], [11.07, 10.64, 10.87], [1.7, 0.39, 4.84], [7.85, 0.34, 10.43], [3.63, 9.17, 0.52], [9.46, 10.16, 8.83], [4.8, 0.82, 10.82], [10.15, 8.05, 7.27], [6.96, 2.36, 2.0], [2.64, 9.43, 3.04], [3.16, 2.85, 0.91], [2.3, 5.3, 6.9], [5.0, 6.96, 10.42], [6.94, 8.52, 6.59], [2.68, 5.16, 10.05], [2.3, 0.34, 1.19], [8.39, 9.04, 3.96], [5.1, 6.43, 7.41], [2.38, 4.9, 3.26], [10.33, 7.99, 10.59], [10.8, 8.48, 3.27], [7.73, 5.95, 6.89]], "Sc": [[6.01, 1.58, 3.98], [7.98, 0.86, 1.23], [6.57, 7.27, 0.77], [0.32, 1.13, 1.12], [5.13, 2.57, 1.1]], "Ti": [[6.48, 8.79, 3.89], [3.18, 6.8, 10.52], [5.7, 9.9, 6.36], [6.21, 6.8, 6.04], [9.71, 6.3, 0.1], [9.54, 6.48, 6.74], [9.56, 10.4, 3.25], [3.66, 10.43, 1.83]], "Zr": [[1.11, 9.5, 4.57], [8.74, 9.48, 10.67], [9.12, 7.07, 3.17], [2.86, 1.53, 10.33], [0.0, 1.46, 5.72], [6.29, 4.82, 3.4]]}}, "density": {"method": "The volume that VASP's r²SCAN+rVV10 gave after the learned potential's quench.", "known_error": "It was 4% from the measured density (root mean square) in 45 oxide glasses and dense films.", "g_per_cm3": 5.43}, "thermal_conductivity": {"method": "Calculated by the harmonic theory of Allen and Feldman, in r²SCAN+rVV10 without spin, by our plane-wave PAW DFT code. That relaxed the cell's atoms again at its volume, to 0.003 eV/Å, and found its force constants by perturbation theory, at 500 eV and Γ. They were interpolated to 4×4×4 wavevectors, with the long-ranged forces of the Born charges. A mode's diffusivity sums its couplings to the others by the heat flux, and we gave that sum's delta function a Gaussian's standard deviation of 1 meV, which is four spacings of the lower half of the modes. The modes have Bose–Einstein statistics, and the structure is frozen at every temperature. Anharmonicity, the long free paths of sound waves, any electrons' heat and a film's interfaces are left out.", "known_error": "It usually reads low, and it failed its check on films. For about 55 bulk oxide glasses at room temperature, it gave a median 0.8 of the measured value, and 0.65 to 1.1 for eight in ten. About a quarter of those were measured as diffusivities, which we multiplied by our own heat capacities. For 19 oxide and nitride films the median was 0.8 too, but that range was 0.5 to 1.6, and it predicted the changes between one laboratory's films no better than assuming none. In–Zn and In–Ga–Zn oxides read 0.45 to 0.75, and no oxide of Hf or Zr could be checked. Other temperatures are nearly unchecked, and the cold values can be much lower still, as Si₃N₄'s was at 100 K.", "at_300_k_w_per_m_k": 0.823, "along_x_y_and_z_at_300_k_w_per_m_k": [0.845, 0.843, 0.779], "by_temperature_w_per_m_k": {"100 K": 0.411, "150 K": 0.572, "200 K": 0.687, "250 K": 0.767, "300 K": 0.823, "400 K": 0.891, "500 K": 0.928, "600 K": 0.95}}, "dielectric_response": {"method": "Perturbation theory in r²SCAN+rVV10 by our DFT code, on a shifted 2×2×2 mesh, with the ions' part from the harmonic modes at Γ. One soft mode can dominate that part in a cell.", "known_error": "These weren't themselves checked against measurements. In 356 oxide cells both constants were a median 2% above those of a method in VASP, whose static constant erred by about 25% against measured oxides. That one was 1.6 to 1.8 times too high for five of nine films with much La or Zr, and only 0.4 to 0.6 of the four highest measured constants, those of Nb₂O₅, SrTa₂O₆, LaLuO₃ and a bismuth borate.", "electronic_dielectric_constant": 4.46, "static_dielectric_constant": 23.6, "mean_born_charges_e": {"La": 4.24, "O": -2.54, "Sc": 3.79, "Ti": 4.26, "Zr": 4.96}}, "run_times": ["r²SCAN+rVV10 relaxation, perturbation theory with a field and Allen–Feldman sums in our DFT code (97 atoms): 618 s on 16 vCPUs (AMD EPYC)."]}